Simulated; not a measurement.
{"formula": "Cu3VTe3Se", "space_group": "R3m", "property": "band gap", "method": {"name": "HSE06, without phonons or spin–orbit coupling, but for the values that name the coupling", "program": "dft", "known_error": "In our tests on nine compounds of Cu with an early transition metal, HSE06 was usually too wide, by 0.3 eV on average, and in two such oxides of Ag it was within 0.25."}, "notes": ["The change that spin–orbit coupling makes to the gap is from HSE06 made self-consistent with it.", "Coordinates of k are in the reciprocal axes of the conventional cell."], "values": {"band_gap_eV": 1.1, "gap_type": "indirect", "valence_top_at": "zone-boundary point k = (0, 0, 1.5)", "conduction_bottom_at": "zone-boundary point k = (0, 0.5, 1)", "least_direct_gap_eV": 1.47, "least_direct_gap_at": "zone-boundary point k = (0, 0.5, 1)", "band_gap_with_spin_orbit_eV": 1.04, "least_direct_gap_with_spin_orbit_eV": 1.47}, "structure": {"cell": {"a": 8.174, "c": 10.265}, "sites": [["Cu", "9b", 0.1638, 0.8362, 0], ["V", "3a", 0, 0, 0.1662], ["Te", "9b", 0.1704, 0.8296, 0.2496], ["Se", "3a", 0, 0, 0.9379]], "relaxed_in": "r²SCAN", "starting_structure": "a calculated one from the Materials Project"}, "ground_state": {"method": "r²SCAN", "program": "dft", "energy_above_hull_meV_per_atom": 2, "band_gap_eV": 0.65, "band_gap_with_spin_orbit_eV": 0.61, "magnetic_order": "none"}, "run_times": {"this_property": ["HSE06 single point with band energies, 2 runs (8 atoms): 20 s (3×3×3 k-mesh, bands at 3 k-points) and 59 s (108 k-points, bands at 5 k-points) on 16 vCPUs (AMD EPYC).", "HSE06 single point (8 atoms, 108 k-points): 55 s on 16 vCPUs (AMD EPYC).", "HSE06+SOC single point with band energies (8 atoms, 3×3×3 k-mesh, bands at 3 k-points): 2.5 min on 16 vCPUs (AMD EPYC).", "Together these used 76 vCPU-minutes."]}}